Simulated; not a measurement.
{"formula": "Ta3Nb4Ru", "space_group": "P4/mmm", "property": "relaxed structure and formation energy", "method": {"name": "r²SCAN", "program": "dft", "known_error": "On alloys and other crystals with few anions or none in our tests, it missed measured formation enthalpies by 0.05 eV per atom and volumes by 1.5% on average. Its competing phases and elements may have used any of our builds. Put on one zero, their energies agreed within 0.13 meV per atom in nine of ten, but about one magnetic run in fifty ended in another state."}, "notes": ["A learned potential took the relaxation's first steps, and DFT finished it. No distortion of lower symmetry was looked for, except any that an order of spins or orbitals brings, so the crystal may be unstable against one.", "The values with spin–orbit coupling rest on a further run, with no atom moved. All the others leave it out.", "The hull is built from a list of measured and predicted phases of these elements, in the same method. Most of those were relaxed by a learned potential and then loosely by DFT, which in a few left the potential's cell as it was.", "In our tests the cohesive energies of 22 transition metals missed by 0.4 eV per atom on average, and a compound carries its elements' errors in proportion.", "The states at the Fermi level are averaged over about 0.1 eV.", "A label such as Ta1 counts that element's sites, in the structure's order.", "The formation energy is relative to bcc Ta, bcc Nb and hcp Ru.", "Our list of phases has no other structure of this formula, so none was compared."], "structure": {"cell": {"a": 3.249, "c": 13.177}, "sites": [["Ta", "1a", 0, 0, 0], ["Ta", "2g", 0, 0, 0.2535], ["Nb", "2h", 0.5, 0.5, 0.1288], ["Nb", "2h", 0.5, 0.5, 0.3815], ["Ru", "1b", 0, 0, 0.5]], "relaxed_in": "r²SCAN", "before_relaxation": {"source": "a calculated one from the Alexandria database", "space_group": "P4/mmm", "cell": {"a": 3.267, "c": 13.217}, "sites": [["Ta", "1a", 0, 0, 0], ["Ta", "2g", 0, 0, 0.2535], ["Nb", "2h", 0.5, 0.5, 0.1284], ["Nb", "2h", 0.5, 0.5, 0.3809], ["Ru", "1b", 0, 0, 0.5]]}}, "values": {"formation_energy_eV_per_atom": -0.116, "energy_above_hull_meV_per_atom": 58, "cohesive_energy_eV_per_atom": 7.1, "band_gap_eV": 0.0, "states_at_fermi_level_per_eV_per_atom": 0.92, "unenhanced_sommerfeld_coefficient_mJ_per_K2_per_mol_of_atoms": 2.16, "density_g_per_cm3": 12.12, "volume_Å3_per_atom": 17.39, "magnetic_order": "none", "formation_energy_with_spin_orbit_eV_per_atom": -0.121, "band_gap_with_spin_orbit_eV": 0.0, "states_at_fermi_level_with_spin_orbit_per_eV_per_atom": 0.93, "dimensions_of_bonding": 3, "is_polar": false, "nearest_neighbours_Å": {"Nb–Ru": 2.78, "Ta–Nb": 2.82}, "neighbours": {"Ta1": "8 Nb at 2.86 Å and 6 Ta (4 at 3.25 and 2 at 3.34 Å)", "Ta2": "8 Nb (4 at 2.82 and 4 at 2.85 Å), 1 Ru at 3.25 Å and 5 Ta (4 at 3.25 and 1 at 3.34 Å)", "Nb1": "8 Ta (4 at 2.82 and 4 at 2.86 Å) and 6 Nb (4 at 3.25, 1 at 3.33 and 1 at 3.40 Å)", "Nb2": "4 Ru at 2.78 Å, 4 Ta at 2.85 Å and 6 Nb (1 at 3.12, 4 at 3.25 and 1 at 3.33 Å)", "Ru": "8 Nb at 2.78 Å, 2 Ta at 3.25 Å and 4 Ru at 3.25 Å"}, "lowest_mixture_of_other_formulas": [{"formula": "Ta4Nb4Ru", "space_group": "I4/mmm", "share_of_atoms": 0.703, "formation_energy_eV_per_atom": -0.165, "structure_is_from": "Alexandria"}, {"formula": "Ta2Nb2Ru", "space_group": "I4/mmm", "share_of_atoms": 0.156, "formation_energy_eV_per_atom": -0.254, "structure_is_from": "Alexandria"}, {"formula": "Nb8Ru", "space_group": "I4/mmm", "share_of_atoms": 0.141, "formation_energy_eV_per_atom": -0.13, "structure_is_from": "OQMD"}], "energy_above_that_mixture_meV_per_atom": 58}, "notes_on_the_results": {"notes": ["No lower state came from starting with parallel or opposed spins."]}, "run_times": {"relaxation_and_ground_state": ["The learned potential PET-MAD, first guess at the structure, which DFT may not use (8 atoms): 13 s on 4 vCPUs (AMD EPYC).", "r²SCAN single point, 19 runs: from 9 s (8 atoms, 256 k-points, light settings) to 35 s (16 atoms, 128 k-points, spin-polarised, light settings) on 4 vCPUs (AMD EPYC), summing to 6.2 min.", "r²SCAN single point (16 atoms, 128 k-points, spin-polarised, light settings): 15 s on 16 vCPUs (AMD EPYC).", "r²SCAN relaxation (8 atoms, 256 k-points, 5 steps): 16 s on 4 vCPUs (AMD EPYC).", "r²SCAN single point with band energies (8 atoms, 288 k-points, bands at 169 k-points): 23 s on 4 vCPUs (AMD EPYC).", "r²SCAN single point with density of states (8 atoms, 243 k-points, 1,944-point k-mesh for the density of states): 19 s on 4 vCPUs (AMD EPYC).", "r²SCAN+SOC single point with density of states (8 atoms, 243 k-points, 1,944-point k-mesh for the density of states): 22 s on 16 vCPUs (AMD EPYC).", "Together these used 39 vCPU-minutes."]}}